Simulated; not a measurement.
{"formula": "AgIn3Sn2S8", "space_group": "R3m", "property": "electric field gradients and quadrupole couplings", "method": {"name": "r²SCAN", "program": "dft", "known_error": "In our tests on 74 crystals, 83 quadrupole couplings of various elements lay typically 10% from the measured ones, and within 25% four times in five, though small ones can be far off."}, "notes": ["The gradients are for atoms at rest. Vzz is the tensor's principal value of largest size. A coupling is the size of eQVzz/h, for the isotope's tabulated quadrupole moment Q (Stone, IAEA, INDC(NDS)-0833, 2021). A site's number counts its element's sites in the structure's order.", "Spin–orbit coupling is left out, which can move the gradients at and beside In and Sn. In our tests it moved some heavy elements' by next to nothing, and Bi's in Bi₂Se₃ by over half.", "The remaining notes are on the crystal's structure and ground state.", "r²SCAN puts Cu's and Ag's filled d levels too high, so such a compound's gap is typically 0.6 to 1.1 eV too narrow, and can close."], "caution": "Some of these results are doubtful; see the notes after them.", "values": {"sites": {"Ag": {"Vzz_1e21_V_per_m2": -1.36, "asymmetry": 0.0}, "In": {"Vzz_1e21_V_per_m2": -3.0, "asymmetry": 0.84, "Vzz_axis": "at 50° to its shortest bond (to S)", "isotope": "115In", "quadrupole_coupling_size_MHz": 56.0, "highest_NQR_line_MHz": 8.77}, "Sn1": {"Vzz_1e21_V_per_m2": -3.0, "asymmetry": 0.0}, "Sn2": {"Vzz_1e21_V_per_m2": -3.32, "asymmetry": 0.0}, "S1": {"Vzz_1e21_V_per_m2": -3.08, "asymmetry": 0.0, "isotope": "33S", "quadrupole_coupling_size_MHz": 5.17, "highest_NQR_line_MHz": 2.58}, "S2": {"Vzz_1e21_V_per_m2": 4.9, "asymmetry": 0.0, "isotope": "33S", "quadrupole_coupling_size_MHz": 8.22, "highest_NQR_line_MHz": 4.11}, "S3": {"Vzz_1e21_V_per_m2": 3.84, "asymmetry": 0.23, "isotope": "33S", "quadrupole_coupling_size_MHz": 6.44, "highest_NQR_line_MHz": 3.25}, "S4": {"Vzz_1e21_V_per_m2": 4.6, "asymmetry": 0.89, "isotope": "33S", "quadrupole_coupling_size_MHz": 7.72, "highest_NQR_line_MHz": 4.34}}}, "structure": {"cell": {"a": 7.982, "c": 18.152}, "sites": [["Ag", "3a", 0, 0, 0], ["In", "9b", 0.1631, 0.8369, 0.2139], ["Sn", "3a", 0, 0, 0.3745], ["Sn", "3a", 0, 0, 0.7734], ["S", "3a", 0, 0, 0.1386], ["S", "3a", 0, 0, 0.6276], ["S", "9b", 0.143, 0.857, 0.4636], ["S", "9b", 0.1791, 0.8209, 0.9603]], "relaxed_in": "r²SCAN", "starting_structure": "a calculated one from the Alexandria database"}, "ground_state": {"method": "r²SCAN", "program": "dft", "energy_above_hull_meV_per_atom": 57, "magnetic_order": "none"}, "notes_on_the_results": {"notes": ["By Löwdin's projections, In's p orbital along the axis of Vzz holds 0.52 electrons, and the two across it 0.50 each on average. These counts move charge from anions to cations, so they compare only between sites with like neighbours, and to about 0.03 electron. In our tests an imbalance of under 0.2 electron followed the gradient poorly.", "At Ag, Sn1, Sn2, S1, S2, S3 and S4, a coarser mesh of k-points may change the gradient by up to a quarter, or by 0.04 × 10²¹ V/m² where it is small.", "Where the asymmetry is near 1, Vzz's sign and axis say little."]}, "run_times": {"this_property": ["r²SCAN single point with electric field gradients, 2 runs (14 atoms): 13 s (7×7×7 k-mesh) and 18 s (676 k-points) on 16 vCPUs (AMD EPYC).", "r²SCAN single point (14 atoms, 7×7×7 k-mesh): 16 s on 16 vCPUs (AMD EPYC).", "Together these used 13 vCPU-minutes."]}}